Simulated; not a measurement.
{"formula": "Sr3CaMg3", "space_group": "Cmmm", "property": "plasma frequency and Fermi velocity", "method": {"name": "r²SCAN", "program": "The DFT code and BoltzTraP2 26.3.1", "known_error": "In our tests on 28 metals, its plasma frequencies missed the measured ones by 13% in the median and were mostly too high, most of all in the magnets Fe and FeSn, at 1.7 and 2.6 times the measured."}, "notes": ["BoltzTraP2 interpolated the bands from 1197 irreducible k-points. The sums over the Fermi surface are at 300 K, without spin–orbit coupling. The plasma frequency is Drude's, unscreened. All electrons are taken to have one mean free path λ, which isn't calculated. Correlations that make electrons heavier are left out."], "values": {"plasma_frequency_eV": 3.41, "rms_fermi_velocity_1e5_m_per_s": 4.73, "resistivity_times_mean_free_path_1e-16_ohm_m2": 21.3, "lowest_plasma_frequency_eV": 3.38, "highest_plasma_frequency_eV": 3.45, "resistivity_times_mean_free_path_along_best_axis_1e-16_ohm_m2": 20.6, "resistivity_times_mean_free_path_along_worst_axis_1e-16_ohm_m2": 22.2}, "structure": {"cell": {"a": 11.103, "b": 12.29, "c": 8.11}, "sites": [["Sr", "4g", 0.2722, 0, 0], ["Sr", "4h", 0.2853, 0, 0.5], ["Sr", "4i", 0, 0.2302, 0], ["Ca", "4j", 0, 0.2275, 0.5], ["Mg", "4k", 0, 0, 0.2669], ["Mg", "8m", 0.25, 0.25, 0.2654]], "relaxed_in": "r²SCAN", "starting_structure": "a calculated one from the Alexandria database"}, "ground_state": {"method": "r²SCAN", "program": "dft", "energy_above_hull_meV_per_atom": 93, "magnetic_order": "none"}, "notes_on_the_results": {"notes": ["The plasma frequency is 3.45 eV along c, 3.41 along a and 3.38 along b, with a root mean square of 3.41. On their own k-mesh, these sums have 0.79 states per eV and atom at the Fermi level.", "The resistivity times λ is 20.6 × 10⁻¹⁶ Ω m² along a, 21.0 along c and 22.2 along b, with a harmonic mean of 21.3."]}, "run_times": {"this_property": ["r²SCAN single point with band energies, 9 runs (14 atoms, 96 k-points): from 13 s (bands at 34 k-points) to 86 s (bands at 1,197 k-points) on 16 vCPUs (AMD EPYC), summing to 4.9 min.", "BoltzTraP2, band interpolation and Boltzmann transport, 5 runs (14 atoms, 10 bands): from 4 s (34 irreducible k-points) to 10 s (1,197 irreducible k-points) on 4 vCPUs (AMD EPYC), summing to 27 s.", "Together these used 80 vCPU-minutes."]}}